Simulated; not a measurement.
{"formula": "Sm11Ni4In9", "space_group": "Cmmm", "property": "vacancy", "of": {"defect": "Sm vacancy", "site": ["Sm", "4i", 0, 0.1617, 0], "charge": 0}, "method": {"name": "r²SCAN supercell, relaxed in a fixed cell", "program": "our DFT code", "known_error": "In 25 pure metals the vacancy's energy was 0.3 eV from the measured one on average and up to 1.1 eV off; no alloy or metallic compound was checked, and of magnetic compounds only two oxides, whose O vacancies were 0.3 and 0.9 eV too high."}, "notes": ["It is in a supercell of 72 atoms that repeats every 11.1 Å.", "The 4f electrons of Sm are held in the core, so their moments are left out, and their number can't change beside a vacancy.", "In the compound the chemical potential of Sm is at most its element's, and wherever it is lower, the vacancy costs less by as much.", "An element's sites are numbered in the order in which the structure lists them.", "The remaining notes are on the crystal's structure and ground state.", "Sm is calculated as trivalent, with its 4f electrons held in the core, so their moment and levels are left out. Its PAW file is pslibrary's, regenerated with an added f projector that was set by agreement with VASP."], "values": {"formation_energy_with_its_atom_put_in_its_element_eV": 1.76, "the_same_with_no_atom_moved_eV": 2.08, "element_as": "rhombohedral Sm (space group R-3m)", "change_of_net_moment_without_4f_moments_muB": 0.0}, "structure": {"cell": {"a": 14.632, "b": 21.932, "c": 3.703}, "sites": [["Sm", "2a", 0, 0, 0], ["Sm", "4g", 0.3131, 0, 0], ["Sm", "4i", 0, 0.1617, 0], ["Sm", "4i", 0, 0.3747, 0], ["Sm", "8p", 0.2477, 0.169, 0], ["Ni", "8q", 0.1528, 0.3985, 0.5], ["In", "2c", 0.5, 0, 0.5], ["In", "8q", 0.1028, 0.2648, 0.5], ["In", "8q", 0.1502, 0.0699, 0.5]], "relaxed_in": "r²SCAN", "starting_structure": "a calculated one from the Materials Project"}, "ground_state": {"method": "r²SCAN", "program": "our DFT code", "energy_above_hull_meV_per_atom": 0, "magnetic_order_without_4f_moments": "none"}, "notes_on_the_results": {"notes": ["Of the sites that DFT relaxed, the cheapest is Sm3.", "Relaxing moves the nearest atoms: 8 In by between 0.04 Å inwards and 0.11 Å outwards; 5 Sm by 0.15 to 0.37 Å inwards.", "A learned potential (PET-OMat) gave DFT its first guesses, and found no other low minimum by pushing the atoms around this vacancy. From the undistorted crystal, DFT reached the same energy. Also relaxed: Sm1, 0.05 eV higher (its largest move is Sm's 0.17 Å); Sm5, 0.50 eV higher (its largest move is In's 0.23 Å). Part of that comparison is only on the relaxation's coarser k-points. Further sites were relaxed only with that potential, which puts Sm2 and Sm4 higher, though it can misrank them."]}, "run_times": {"this_property": ["The learned potential PET-OMat, relaxations of a supercell with a vacancy (71 atoms, 5 defect positions): 44 s on 16 vCPUs (Intel Xeon).", "Our DFT code, r²SCAN relaxation in a fixed cell, 6 runs (8 k-points): from 21 s to 69 s (both of those: 71 atoms, 4 steps) on 16 vCPUs, summing to 5.0 min.", "Our DFT code, r²SCAN single point, 16 runs: from 27 s (71 atoms, 8 k-points) to 4.5 min (71 atoms, 90 k-points, spin-polarised) on 16 vCPUs, summing to 38 min.", "Our DFT code, r²SCAN single point (24 atoms, 24 k-points): 30 s on 4 vCPUs (Intel Xeon).", "Together these used 12 vCPU-hours.", "Its runs, timed or not, include those on the perfect crystal, but not any shared ones behind its element's energy."]}}